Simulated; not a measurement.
{"formula": "MgZrGa", "space_group": "I4/mmm", "property": "relaxed structure and formation energy", "method": {"name": "r²SCAN", "program": "dft", "known_error": "On alloys and other crystals with few anions or none in our tests, it missed measured formation enthalpies by 0.05 eV per atom and volumes by 1.5% on average. Its competing phases and elements may have used any of our builds. Put on one zero, their energies agreed within 0.13 meV per atom in nine of ten, but about one magnetic run in fifty ended in another state."}, "notes": ["A learned potential took the relaxation's first steps, and DFT finished it. No distortion of lower symmetry was looked for, except any that an order of spins or orbitals brings, so the crystal may be unstable against one.", "The hull is built from a list of measured and predicted phases of these elements, in the same method. Most of those were relaxed by a learned potential and then loosely by DFT, which in a few left the potential's cell as it was.", "In our tests the cohesive energies of 22 transition metals missed by 0.4 eV per atom on average, and a compound carries its elements' errors in proportion.", "The states at the Fermi level are averaged over about 0.1 eV.", "The formation energy is relative to hcp Mg, ω-Zr (lower in r²SCAN than its usual form) and α-Ga.", "Our list of phases has no other structure of this formula, so none was compared."], "structure": {"cell": {"a": 3.982, "c": 14.752}, "sites": [["Mg", "4c", 0, 0.5, 0], ["Zr", "4e", 0, 0, 0.1738], ["Ga", "4e", 0, 0, 0.3604]], "relaxed_in": "r²SCAN", "before_relaxation": {"source": "a calculated one from the Alexandria database", "space_group": "I4/mmm", "cell": {"a": 4.004, "c": 14.794}, "sites": [["Mg", "4c", 0, 0.5, 0], ["Zr", "4e", 0, 0, 0.1734], ["Ga", "4e", 0, 0, 0.3597]]}}, "values": {"formation_energy_eV_per_atom": -0.429, "energy_above_hull_meV_per_atom": 54, "cohesive_energy_eV_per_atom": 3.84, "band_gap_eV": 0.0, "states_at_fermi_level_per_eV_per_atom": 0.36, "unenhanced_sommerfeld_coefficient_mJ_per_K2_per_mol_of_atoms": 0.85, "density_g_per_cm3": 5.26, "volume_Å3_per_atom": 19.5, "magnetic_order": "none", "dimensions_of_bonding": 3, "is_polar": false, "nearest_neighbours_Å": {"Zr–Ga": 2.75, "Mg–Mg": 2.82}, "neighbours": {"Mg": "4 Mg at 2.82 Å, 4 Ga at 2.87 Å and 4 Zr at 3.25 Å [cuboctahedron]", "Zr": "5 Ga (1 at 2.75 and 4 at 2.86 Å), 4 Mg at 3.25 Å and 4 Zr at 3.60 Å", "Ga": "5 Zr (1 at 2.75 and 4 at 2.86 Å) and 4 Mg at 2.87 Å"}, "shortest_distances_of_other_pairs_Å": {"Ga–Ga": 3.98}, "lowest_mixture_of_other_formulas": [{"formula": "ZrGa", "space_group": "I4_1/amd", "share_of_atoms": 0.667, "formation_energy_eV_per_atom": -0.724, "structure_is_from": "the Materials Project"}, {"formula": "Mg", "share_of_atoms": 0.333}], "energy_above_that_mixture_meV_per_atom": 54}, "notes_on_the_results": {"notes": ["No lower state came from starting with parallel spins."]}, "run_times": {"relaxation_and_ground_state": ["The learned potential PET-MAD, first guess at the structure, which DFT may not use (6 atoms): 17 s on 4 vCPUs (AMD EPYC).", "r²SCAN single point, 5 runs (6 atoms): from 6 s (72 k-points, spin-polarised) to 12 s (400 k-points, spin-polarised, light settings) on 4 vCPUs (AMD EPYC), summing to 48 s.", "r²SCAN relaxation (6 atoms, 400 k-points, 6 steps): 13 s on 4 vCPUs (AMD EPYC).", "r²SCAN single point with band energies (6 atoms, 400 k-points, bands at 172 k-points): 15 s on 4 vCPUs (AMD EPYC).", "Together these used 6.2 vCPU-minutes."]}}